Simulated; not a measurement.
{"formula": "In2Se2S", "space_group": "C2/m", "property": "relaxed structure and formation energy", "method": {"name": "r²SCAN+rVV10", "program": "dft", "known_error": "On layered crystals in our tests, it missed measured formation enthalpies by 0.08 eV per atom and volumes by 1.9% on average. Its competing phases and elements may have used one too. Put on one zero, their energies agreed within 0.13 meV per atom in nine of ten, but about one magnetic run in fifty ended in another state."}, "notes": ["The hull is built from a list of measured and predicted phases of these elements, in the same method. Most of those were relaxed by a learned potential and then loosely by DFT, which in a few left the potential's cell as it was.", "A label such as In1 counts that element's sites, in the structure's order.", "The formation energy is relative to fcc In, trigonal Se and orthorhombic S₈.", "The gap in r²SCAN+rVV10 is typically 20 to 30% too narrow, by our tests."], "caution": "Some of these results are doubtful; see the notes after them.", "structure": {"cell": {"a": 20.118, "b": 3.967, "c": 6.797, "beta": 88.14}, "sites": [["In", "4i", 0.1189, 0, 0.4444], ["In", "4i", 0.3357, 0, -0.0011], ["Se", "4i", 0.1009, 0, 0.8141], ["Se", "4i", 0.4396, 0, 0.7226], ["S", "4i", 0.2209, 0, 0.2099]], "relaxed_in": "r²SCAN+rVV10", "before_relaxation": {"source": "a calculated one from the Alexandria database", "space_group": "C2/m", "cell": {"a": 21.773, "b": 4.017, "c": 6.941, "beta": 93.02}, "sites": [["In", "4i", 0.1226, 0, 0.3881], ["In", "4i", 0.3317, 0, 0.039], ["Se", "4i", 0.1099, 0, 0.753], ["Se", "4i", 0.4312, 0, 0.7938], ["S", "4i", 0.2178, 0, 0.1828]]}}, "values": {"formation_energy_eV_per_atom": -0.661, "energy_above_hull_meV_per_atom": 45, "cohesive_energy_eV_per_atom": 3.42, "band_gap_eV": 1.55, "gap_is_direct": false, "least_direct_gap_eV": 1.72, "density_g_per_cm3": 5.14, "volume_Å3_per_atom": 27.11, "magnetic_order": "none", "dimensions_of_bonding": 2, "is_polar": false, "nearest_neighbours_Å": {"In–Se": 2.53, "In–S": 2.56}, "neighbours": {"In1": "3 Se (1 at 2.53 and 2 at 2.59 Å) and 1 S at 2.56 Å [InSe₃S, with angles of 95, 100, 113 and 135°]", "In2": "3 S (1 at 2.68 and 2 at 2.71 Å) and 3 Se (2 at 2.70 and 1 at 2.77 Å) [InS₃Se₃ octahedron, angles 85 to 99°]", "Se1": "3 In (1 at 2.53 and 2 at 2.70 Å)", "Se2": "3 In (2 at 2.59 and 1 at 2.77 Å)", "S": "4 In (1 at 2.56, 1 at 2.68 and 2 at 2.71 Å)"}, "shortest_distances_of_other_pairs_Å": {"In–In": 3.7}, "lowest_mixture_of_other_formulas": [{"formula": "In2Se3", "space_group": "I4_1/amd", "share_of_atoms": 0.667, "formation_energy_eV_per_atom": -0.674, "structure_is_by_analogy": true}, {"formula": "In2S3", "space_group": "I4_1/amd", "share_of_atoms": 0.333, "formation_energy_eV_per_atom": -0.772, "structure_is_from": "the Materials Project"}], "energy_above_that_mixture_meV_per_atom": 45}, "notes_on_the_results": {"notes": ["DFT reaches this structure both by itself and after a learned potential has taken the relaxation's first steps. No distortion of lower symmetry was looked for, except any that an order of spins or orbitals brings, so the crystal may be unstable against one.", "The crystal's relaxation moved far from the starting structure.", "Through its 3 Se and 1 S, In1 shares edges with 2 In, and corners with 5 In (In–Se/S–In 100 to 174°). Through its 3 Se and 3 S, In2 shares edges with 6 In, and corners with 3 In (In–Se/S–In 114 to 174°).", "The strongest bonds, judged by their lengths, form layers, and the shortest contact between those is Se–Se at 3.82 Å.", "Another structure of this formula, one from Alexandria in space group I4_1md, lies 40 meV per atom above the crystal.", "No moments survive from a start with parallel spins.", "The band gap is indirect, from a point near k = (0.5, 0.2, −0.19) to Γ. The least direct gap lies at Γ. Here k is in the reciprocal axes of the conventional cell."]}, "run_times": {"relaxation_and_ground_state": ["The learned potential PET-MAD, first guess at the structure, which DFT may not use (10 atoms): 13 s on 4 vCPUs (AMD EPYC).", "r²SCAN+rVV10 single point, 2 runs (10 atoms, 36 k-points, spin-polarised): 13 s each on 4 vCPUs (AMD EPYC).", "r²SCAN+rVV10 relaxation, 2 runs (10 atoms): 10 s (36 k-points, 8 steps) and 15 s (144 k-points, 5 steps) on 16 vCPUs (AMD EPYC).", "r²SCAN+rVV10 relaxation, 2 runs (10 atoms, 25 k-points): 14 s (8 steps) and 14 s (5 steps) on 4 vCPUs (AMD EPYC).", "r²SCAN+rVV10 single point with band energies, 2 runs (10 atoms, 36 k-points): 8 s (bands at 59 k-points) and 10 s (bands at 99 k-points) on 16 vCPUs (AMD EPYC).", "r²SCAN+rVV10 single point with band energies (10 atoms, 36 k-points, bands at 15 k-points): 8 s on 4 vCPUs (AMD EPYC).", "Together these used 16 vCPU-minutes."]}}